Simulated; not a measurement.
{"material": "A free film of monoclinic (P2₁/c) HfO2 with (011) faces, 8 layers of cations thick, at its crystal's own lattice, with 1 × (NH3 taken up) on each face of the cell", "series": ["A free film of monoclinic (P2₁/c) HfO2 with (011) faces, 8 layers of cations thick, at its crystal's own lattice, with both faces ended alike. What changes is the ending.", "A free film of a compound in the phase monoclinic (P2₁/c) with (011) faces, 8 layers of cations thick, at its crystal's own lattice, with 1 × (NH3 taken up) on each face of the cell. What changes is the compound.", "A free film of monoclinic (P2₁/c) HfO2 with (011) faces, 8 layers of cations thick, at its crystal's own lattice, with n × (NH3 taken up) on each face of the cell. What changes is the number n.", "A free film of HfO2 with faces that come from the fluorite cube's {110}, 8 layers of cations thick, at its crystal's own lattice, with 1 × (NH3 taken up) on each face of the cell. What changes is the phase and its face."], "method": "Plane-wave PAW DFT in VASP 6.6.1, with static nuclei and a 600 eV cutoff, on a neutral periodic film of Hf16O32H6N2 with 14 Å of vacuum and a dipole correction. It was cut from the crystal's r²SCAN+rVV10 structure (indexed on a cell of 5.087, 5.183 and 5.249 Å at 90.0°, 99.3° and 90.0°), with a face of 5.087 × 7.377 Å at 83.4°. Energies are on a 3×1 k-mesh that is shifted off Γ. Levels are on a 2×2 one with Γ, which can miss a band's edge, and so are HSE06's energies, as differences from r²SCAN+rVV10's. One-shot HSE06 is HSE06's energy and levels on r²SCAN+rVV10's orbitals, without self-consistency. There is no vibrational energy, substrate or electrode. The learned potential PET-MAD, with an electrostatic term of ours, relaxed 660 arrangements of a face on 2 cuts of the crystal, with the inside held, and then 60 whole films. With its steps, r²SCAN+rVV10 relaxed 4 structures, and this is the lowest that keeps the phase. The others ended +0.00, +0.00 and +0.17 eV from it. No larger cell was searched, and no other phase unless the film fell into it. Every atom was free, with no symmetry. The other functionals' values are single points on that structure and on its crystal's. By our own marks, a film keeps its phase if at most a twentieth of its middle layers' bonds break, as few are new, and as vectors they lie within 0.42 Å of the crystal's on average. A bond that moves by over 1.2 Å counts as broken.", "known_errors": ["r²SCAN+rVV10's adsorption energies of water, with no vibrations, against 10 heats measured on oxides' powders: 39% off on average (our mark is 25%), and 10 are too large in size; the changes between them are 59% off (mark 50%), and 26 of 33 go the right way. This missed our marks.", "r²SCAN+rVV10's adsorption energies of water and ammonia, with no vibrations, against 6 from thermal desorption off single faces of TiO2 and MgO: 24% off on average (our mark is 25%), and 5 are too large in size; the changes between them are 40% off (mark 50%), and 6 of 6 go the right way. This met our marks.", "r²SCAN+rVV10's surface energies with water, against 7 measured on powders: 62% off on average (our mark is 25%), and 0 are too large in size; the changes between them are 92% off (mark 50%), and 13 of 17 go the right way. This missed our marks.", "The crystals' ionisation energies in HSE06, one-shot or self-consistent, against 9 from photoemission on oxides and GaN: 7% off on average (our mark is 10%), and 3 are too large in size; the changes between them are 71% off (mark 50%), and 24 of 27 go the right way. This missed our marks.", "A search with twice the effort, from another seed, found a lower form, by over 0.02 J/m², in 3 of 34 films with an ending or moved ions that keep their phase. The largest gain was 0.09 J/m², or 8% of their mean surface energy.", "The records give the forms so found, but a film with no such start may have missed as much.", "With hydrogen on the faces, the levels depend on which of several nearly tied arrangements is lowest. In 33 of our first 94 watered films with several forms, those within 0.1 eV of each other differed by over 0.5 eV in the vacuum's step, and by up to 1.9 eV, or 30% of an ionisation energy.", "In PBEsol, Quantum ESPRESSO's energies for each area differ from VASP's by 1.1% on average, in 82 of our bare films.", "On average over the 348 of our bare HfO2 films that had both, one-shot HSE06 differs from self-consistent HSE06 by 0.3% in the energy for each area, +0.05 eV (+0.6%) in the ionisation energy and +0.13 eV (+2.5%) in the gap.", "Another code, our DFT code, with its own PAW files, puts the polar, antipolar and tetragonal crystals' r²SCAN+rVV10 energies over the monoclinic's within 2.1 meV per cation of VASP's, and within 3.5%."], "thickness_at_the_crystal's_density_nm": 1.47, "r²SCAN+rVV10_phase": "Of the 78 bonds that its middle has as cut, it has broken 0, and it has made 0 new. As vectors they lie 0.07 Å from the crystal's. The coordination there is 6.8. So it keeps its phase.", "energies": {"about": "The film's energy over that of its crystal and the gases, for the area of its two faces, so it's their mean. The cell takes up 2 NH3, as free molecules at 0 K.", "surface_energy_J_per_m2": {"r²SCAN+rVV10": 1.147, "r²SCAN": 0.975, "PBEsol": 0.896, "LDA": 0.964, "one-shot HSE06": 0.872, "spread_as_percent_of_the_main_value": 24}, "the_compound's_usual_phase": "monoclinic (P2₁/c)", "the_film's_energy_over_that_phase's_crystal_and_the_gases_meV_per_cation": {"r²SCAN+rVV10": 333.5, "r²SCAN": 283.5, "PBEsol": 260.5, "LDA": 280.3, "one-shot HSE06": 253.4}, "coverage": "2.68 × (NH3 taken up) per nm²", "energy_of_the_change_from_the_bare_film_eV": {"for": "each (NH3 taken up)", "r²SCAN+rVV10": -1.947, "r²SCAN": -1.808, "PBEsol": -1.718, "LDA": -2.021, "one-shot HSE06": -1.728, "methods_agree_on_the_sign": "yes"}}, "r²SCAN+rVV10_stress": {"about": "The film's stress beyond its crystal's, as the mean of its two faces. It's positive where a face would shrink, and x is along the cell's first axis.", "surface_stress_N_per_m": {"xx": -2.53, "yy": 1.94, "xy": 0.04}}, "levels_eV": {"the_top's_vacuum_over_the_bottom's": {"r²SCAN+rVV10": 0.01, "r²SCAN": 0.01, "PBEsol": 0.01, "LDA": 0.01}, "about_the_edges": "Against the vacuum beside each face. The film's own edges are its last filled and first empty levels, wherever in the film they lie. The crystal's edges are those of the bulk, placed by the mean potential at the middle layers' cations, so they leave out surface states and confinement.", "the_film's_own_edges": {"r²SCAN+rVV10": {"top": {"ionisation_energy": 6.06, "electron_affinity": 1.48}, "bottom": {"ionisation_energy": 6.05, "electron_affinity": 1.48}, "gap": 4.57}, "one-shot HSE06": {"top": {"ionisation_energy": 6.75, "electron_affinity": 1.02}, "bottom": {"ionisation_energy": 6.74, "electron_affinity": 1.01}, "gap": 5.73}}, "the_crystal's_edges": {"r²SCAN+rVV10": {"top": {"ionisation_energy": 6.16, "electron_affinity": 1.61}, "bottom": {"ionisation_energy": 6.16, "electron_affinity": 1.6}, "gap": 4.56}, "one-shot HSE06": {"top": {"ionisation_energy": 6.9, "electron_affinity": 1.15}, "bottom": {"ionisation_energy": 6.89, "electron_affinity": 1.14}, "gap": 5.75}}, "change_in_the_crystal's_ionisation_energy_from_the_bare_film_as_the_faces'_mean": {"r²SCAN+rVV10": -0.2, "one-shot HSE06": -0.2, "methods_agree_on_the_sign": "yes"}}, "r²SCAN+rVV10_structure": {"about": "Coordinations are Hoppe's effective ones, with their weighted bond lengths. An anion's charge is Bader's, with its hydrogens'. A face's anions are those down to 1.2 Å under its outer layer of cations.", "space_group_within_0.05_A": "P-1", "its_cut_leaves_two_like_faces": true, "the_crystal": {"coordination": 6.8, "bond_A": 2.125, "bader_charge_e": 2.65, "anions": ["4 O on 3 cations at 2.08 Å, -1.30 e", "4 O on 4 cations at 2.19 Å, -1.35 e"]}, "layers_of_cations_from_the_top": {"coordination": [5.8, 6.6, 6.8, 6.7, 6.7, 6.8, 6.6, 5.8], "bond_A": [2.087, 2.126, 2.122, 2.123, 2.123, 2.122, 2.126, 2.087], "bader_charge_e": [2.62, 2.64, 2.65, 2.65, 2.65, 2.65, 2.64, 2.62]}, "spacings_between_them_A": [1.397, 2.201, 1.503, 2.159, 1.503, 2.2, 1.397], "their_changes_from_the_crystal's_percent": [-8.3, 2.8, -1.4, 0.9, -1.4, 2.8, -8.3], "each_face's_anions_and_any_foreign_ones_inside": {"top": ["1 NH2 on 2 cations at 2.28 Å, -0.59 e", "4 O on 3 cations at 2.10 Å, -1.31 e", "1 OH on 1 cation at 1.95 Å, -0.66 e"], "bottom": ["1 NH2 on 2 cations at 2.28 Å, -0.59 e", "4 O on 3 cations at 2.10 Å, -1.31 e", "1 OH on 1 cation at 1.95 Å, -0.66 e"]}, "cell_A": [[5.087, 0.0, 0.0], [0.849, 7.328, 0.0], [0.0, 0.0, 32.3]], "fractional_positions": {"H": "0.5778 0.8999 0.7833; 0.2603 0.6061 0.7347; 0.1445 0.4089 0.7299; 0.7715 0.0955 0.2700; 0.6556 0.8983 0.2652; 0.3422 0.6053 0.2167", "O": "0.5102 0.9025 0.7557; 0.8414 0.1231 0.6993; 0.7524 0.6278 0.6944; 0.3764 0.1584 0.6761; 0.2570 0.8324 0.6713; 0.9161 0.3597 0.6410; 0.8041 0.8766 0.6385; 0.4230 0.4774 0.6337; 0.3200 0.0048 0.5942; 0.9456 0.6201 0.5885; 0.8406 0.1372 0.5836; 0.4833 0.6608 0.5586; 0.3482 0.3386 0.5548; 0.9888 0.8622 0.5297; 0.8859 0.3827 0.5251; 0.5112 0.9931 0.5201; 0.4048 0.5115 0.4798; 0.0301 0.1221 0.4748; 0.9273 0.6425 0.4703; 0.5679 0.1660 0.4452; 0.4327 0.8439 0.4413; 0.0755 0.3674 0.4164; 0.9705 0.8847 0.4114; 0.5960 0.4997 0.4057; 0.4931 0.0272 0.3662; 0.1120 0.6280 0.3615; 0.0000 0.1448 0.3589; 0.6589 0.6722 0.3287; 0.5399 0.3460 0.3239; 0.1636 0.8767 0.3055; 0.0749 0.3815 0.3007; 0.4088 0.6019 0.2443", "N": "0.2639 0.4935 0.7165; 0.6521 0.0110 0.2834", "Hf": "0.5920 0.9109 0.6969; 0.6067 0.3670 0.6857; 0.0621 0.6210 0.6528; 0.0712 0.0804 0.6433; 0.6739 0.4159 0.5842; 0.6788 0.8750 0.5756; 0.1537 0.1245 0.5384; 0.1597 0.5845 0.5284; 0.7564 0.9201 0.4715; 0.7624 0.3801 0.4616; 0.2373 0.6297 0.4244; 0.2422 0.0888 0.4157; 0.8450 0.4241 0.3566; 0.8540 0.8837 0.3472; 0.3094 0.1376 0.3143; 0.3244 0.5936 0.3031"}}, "run_times": ["a crystal's r²SCAN+rVV10 relaxation in VASP, with steps from PET-MAD (12 atoms): 473 s on 16 vCPUs (AMD EPYC).", "a search of the faces with the learned potential PET-MAD, 7 runs (48 to 56 atoms): 98 to 389 s each on 16 vCPUs (AMD EPYC, Intel Xeon).", "a film's r²SCAN+rVV10 relaxation in VASP, with steps from PET-MAD, 5 runs (48 to 56 atoms): 456 to 1,760 s each on 16 vCPUs (AMD EPYC, Intel Xeon).", "relaxations with the learned potential PET-MAD, 5 runs (48 to 56 atoms): 20 to 37 s each on 8 vCPUs (AMD EPYC, Intel Xeon).", "a film's single points in VASP, in r²SCAN+rVV10, r²SCAN, PBEsol and the LDA, with Bader's charges by critic2, 2 runs (48 to 56 atoms): 839 to 907 s each on 16 vCPUs (AMD EPYC).", "a film's one-shot HSE06 single point in VASP, after one in r²SCAN+rVV10, 2 runs (48 to 56 atoms): 457 to 1,033 s each on 16 vCPUs (AMD EPYC, Intel Xeon).", "a crystal's single points in VASP, in r²SCAN+rVV10, r²SCAN, PBEsol and the LDA, with Bader's charges by critic2 (12 atoms): 224 s on 8 vCPUs (AMD EPYC).", "a crystal's one-shot HSE06 single point in VASP, after one in r²SCAN+rVV10, 2 runs (12 atoms): 135 to 172 s each on 8 vCPUs (AMD EPYC).", "a crystal's single points in VASP, in r²SCAN+rVV10, r²SCAN, PBEsol and the LDA, with Bader's charges by critic2 (12 atoms): 176 s on 16 vCPUs (AMD EPYC).", "a film's HSE06 single point in VASP, after one in r²SCAN+rVV10 (48 atoms): 3,229 s on 32 vCPUs (AMD EPYC).", "a crystal's HSE06 single point in VASP, after one in r²SCAN+rVV10 (12 atoms): 598 s on 32 vCPUs (AMD EPYC).", "a molecule's r²SCAN+rVV10 relaxation in VASP, and its single points in the other functionals (4 atoms): 344 s on 16 vCPUs (Intel Xeon)."]}